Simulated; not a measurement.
{"property": "capture of carriers at a defect's level", "host": "monoclinic HfO₂", "formula": "HfO2", "space_group": "P2_1/c", "defect": "C on a site of O next to In on a site of Hf", "symbol": "C_O–In_Hf", "level": "(-2/-3)", "lies_on": "site 1 of O's 2 kinds (4 Hf at a mean 2.20 Å in the crystal)", "series": ["Capture at the levels of C_O–In_Hf in monoclinic HfO₂", "Capture at the (-2/-3) level of C_O in monoclinic HfO₂, alone and with a neighbouring defect", "Capture at the (-2/-3) level of In_Hf in monoclinic HfO₂, alone and with a neighbouring defect"], "method": "Every value is calculated by DFT, and not measured, in our plane-wave PAW DFT code. Each is under its method's name: the screened hybrid HSE06; DD-r²SCAN, which is r²SCAN with a share of 1/ε∞ = 0.22 of unscreened exact exchange; the middle-range hybrid HISS; or plain r²SCAN, whose gap is too narrow. The cell has 144 sites, on r²SCAN's lattice, with one mean-value k-point and smooth cutoffs centred on 510 eV (HSE06 and HISS) and 540 eV (DD-r²SCAN and r²SCAN). Each charge's start came from a search of many sites, shapes and spins in r²SCAN and HSE06, on an earlier build. HSE06 relaxed those starts. To find two states that a downhill path joins, one charge's structure is then given the other charge and relaxed. Each method relaxed both states at those spins, and followed each along the line through the minima, with closed shells kept unpolarised. Lower electronic states were searched for at both minima's structures, and not at the other points. The points take a looser SCF tolerance than the default, which moved a test's energy by under 0.2 meV. Where the carrier leaves its orbital on the defect, the difference of the two curves is extended as a straight line. Levels have Kumagai and Oba's correction (Phys. Rev. B 89, 195205), and count from that method's own band edges. The ions beyond the cell are added, as a second vibration that a point charge displaces, to the relaxation energies, Huang–Rhys factors, light, barriers and cross-sections. Cross-sections follow Alkauskas, Yan and Van de Walle (Phys. Rev. B 90, 075202), on each method's anharmonic curves. All take HSE06's electron–phonon coupling with the bands within 26 meV of the edge, uncorrected for the cell's charge, and a point charge's Sommerfeld factor at HSE06's harmonic mean mass. That analysis is by our own code. There is no spin–orbit coupling, dispersion term, vibrational entropy or narrowing of the gap by vibrations.", "lab_check": {"result": "This kind missed most of the marks that were set before it was compared with measurements. Only its levels passed. The figures are HSE06's, mostly for Si, Ge and GaN, and no gate oxide or silicon nitride was checked.", "levels": "Passed in HSE06 and DD-r²SCAN, and missed in the other two. 55 of 57 were found, and missed by 0.13 eV on average (10% of the gap), and by up to 0.67. DD-r²SCAN's missed by 0.13, HISS's by 0.18 and r²SCAN's by 0.28. Differences within a host missed by 0.14 eV, which is 90% of their mean size, though those over 0.2 eV had the right sign in 93% of pairs. The only three in oxides (Ga₂O₃ and ZnO) were all about 0.4 eV too shallow (34 to 71% of their depth). HSE06's gaps of GaN and AlN are 8% too narrow, and the other hybrids' 5 to 16% too wide. Oxides' gaps may be further off.", "relaxation_energies": "Missed. 20 were too large by 0.17 eV on average (53% of the measured mean), as an offset and not a factor, and the other hybrids' were larger still. In GaN about 0.07 eV of that comes from how the measured ones are defined. Changes within a host were good to 28%, and those over 0.1 eV had the right sign in 96% of pairs. Ten phonon energies were 37% too low, largely as they leave out the ions beyond the cell.", "light": "Missed. All 16 energies were too low, by 0.45 eV on average (17%; DD-r²SCAN's missed by 12% and HISS's by 11%) and by up to 1.3 in ZnO, though changes over 0.2 eV within a host all had the right sign. Ten widths in GaN were within 11% on average, but their order was unreliable.", "cross_sections": "Missed badly. 30 of 44 got a value. The 16 that release under three times their relaxation energy were off by a median factor of 10, and by up to 10⁵. The other 14 were off by a median factor of about 6,000, and by up to 10¹⁰ or more, nearly all too low, as were all 7 at attractive centres.", "barriers": "Missed. The cross-sections' own had a value for only 11, which missed by 0.02 eV on average, or as much as their size. Of the 16 classical barriers on the curves, 8 were under 0.1 eV, and the rest were 0.12 to 2.3 eV. So a high barrier or a small cross-section here doesn't show that the real capture is slow."}, "known_error": "A random sample, of 69 levels of 25 defects, was repeated in HSE06 in a cell about twice as large, at one k-point. In gaps over 2 eV the levels moved by 0.3% of the gap on average, the relaxation energies by 1.5% of their mean and the barriers by 5% of theirs. In narrower gaps those were 1.3%, 7% and 27%, the last mostly in a few cases. Cross-sections typically moved under twofold, but at worst by over 10⁵ (in Ge). By the later, fuller set of those repeats, about one in nine distances between the minima, and one in seven Huang–Rhys factors, moved by 10% or more. Searching 26 crossings in all coordinates changed their barriers by about 20% of their mean, and lowered 5 by over 0.1 eV. In a small cell, VASP's HSE06 repeated 172 sums of the two relaxation energies to 0.3% of their mean in the wider gaps, and to 0.5% in the narrower. In one more it ended in another electronic state, and was 55% higher. A barrier that rests on an extended curve is rough. Searching 61 defects again, with three times the random moves, found a lower state at 7 of their 183 stable charges (4%).", "definitions": "Q is the mass-weighted distance along the straight line from the higher charge's minimum (x = 0) to the lower's (x = 1). A charge's relaxation energy is its energy at the other's structure above its own minimum. Its phonon energy is from the cell's curvature along Q about that minimum, and its Huang–Rhys factor counts the phonons in its relaxation. A barrier on the curves is the least classical energy at which the two states meet, with the carrier at its band's edge. Tunnelling or a crossing off the line can make a real activation energy far lower, and a repulsive centre's field adds to it. Marcus's is (released − λ)²/4λ, for the mean relaxation energy λ, where the two are within twofold. A capture is inverted if it releases more than the final charge's relaxation energy. Light's energies are vertical ones, between the level and that band's edge. They're given where they lie in the gap and both charges keep the carrier on the defect, and don't show that it glows. A width is at half height, for a Gaussian. It takes one vibration along the line for all those in the cell, and so is narrower than they would give wherever soft and stiff ones both take part. A cross-section is for direct capture by many phonons alone, into one final structure, and is the coefficient over √(3kT/m), with the density-of-states mass. It leaves out capture through excited or hydrogen-like states, other vibrations, Auger capture and light, so a real one can be far larger. The carrier is taken to be in its band, though many oxides trap holes by themselves. A host's atom between the sites, with an empty site beside it, has sometimes just swung aside by about 1 Å, with its bonds whole. A small v is a vacancy.", "notes_with_values_in_HSE06_unless_they_name_another_method": ["In this host HSE06 traps a hole with no defect, about 0.11 eV from its band's edge. So a defect binds one only by as much as its level is deeper than that.", "Some of these results are doubtful; see the notes after them."], "band_gap_eV": {"HSE06": 5.72, "DD-r²SCAN": 6.58, "HISS": 6.58, "r²SCAN": 4.59}, "level_above_valence_band_eV": {"HSE06": 3.28, "DD-r²SCAN": 3.82, "HISS": 4.0, "r²SCAN": 2.54}, "distance_between_the_minima_u½Å": {"HSE06": 2.91, "DD-r²SCAN": 2.9, "HISS": 2.94, "r²SCAN": 2.81}, "longest_move_of_an_atom_Å": {"HSE06": 0.13, "DD-r²SCAN": 0.13, "HISS": 0.13, "r²SCAN": 0.12}, "part_of_each_relaxation_energy_from_ions_beyond_the_cell_eV": 0.28, "states": [{"charge": -2, "net_spin_μB": 1, "structure_in_HSE06": "One C lies on a 4-fold site of O, with 1 In at 2.12 Å, 3 Hf at 2.19 to 2.25 Å and 5 O at 2.52 to 2.83 Å. One In lies on a 7-fold site of Hf, with 1 C at 2.12 Å and 6 O at 2.12 to 2.59 Å. Those two atoms are 2.12 Å apart.", "relaxation_energy_eV": {"HSE06": 0.97, "DD-r²SCAN": 1.01, "HISS": 1.05, "r²SCAN": 0.9}, "phonon_energy_meV": {"HSE06": 26, "DD-r²SCAN": 27, "HISS": 27, "r²SCAN": 26}, "Huang_Rhys_factor": {"HSE06": 30.0, "DD-r²SCAN": 30.0, "HISS": 32.0, "r²SCAN": 27.0}}, {"charge": -3, "net_spin_μB": 0, "structure_in_HSE06": "One C lies on a 4-fold site of O, with 1 In at 2.08 Å, 3 Hf at 2.11 to 2.15 Å and 2 O at 2.61 to 2.73 Å. One In lies on a 7-fold site of Hf, with 1 C at 2.08 Å and 6 O at 2.13 to 2.63 Å. Those two atoms are 2.08 Å apart.", "relaxation_energy_eV": {"HSE06": 0.99, "DD-r²SCAN": 1.02, "HISS": 1.05, "r²SCAN": 0.93}, "phonon_energy_meV": {"HSE06": 27, "DD-r²SCAN": 27, "HISS": 28, "r²SCAN": 27}, "Huang_Rhys_factor": {"HSE06": 30.0, "DD-r²SCAN": 30.0, "HISS": 31.0, "r²SCAN": 28.0}}], "electron_capture": {"reaction": "C_O–In_Hf(-2) + e⁻ → C_O–In_Hf(-3)", "centre": "repulsive", "energy_released_eV": {"HSE06": 2.44, "DD-r²SCAN": 2.76, "HISS": 2.58, "r²SCAN": 2.04}, "Marcus's_barrier_eV": {"HSE06": 0.54, "DD-r²SCAN": 0.76, "HISS": 0.55, "r²SCAN": 0.35}, "emitted_light_eV": {"HSE06": 1.45, "DD-r²SCAN": 1.74, "HISS": 1.52, "r²SCAN": 1.11}, "its_width_at_0_K_eV": {"HSE06": 0.48, "DD-r²SCAN": 0.49, "HISS": 0.49, "r²SCAN": 0.47}, "absorbed_light_that_frees_the_carrier_eV": {"HSE06": 3.42, "DD-r²SCAN": 3.77, "HISS": 3.63, "r²SCAN": 2.94}, "doubts_on_the_cross_section": "The coupling is that of one of several orbitals of nearly the same energy, so the carrier's own may differ.", "direct_multiphonon_cross_section_at_300_K_cm²": {"HSE06": "under 1e-24", "DD-r²SCAN": "under 1e-24", "HISS": "under 1e-24", "r²SCAN": 3.6e-23}, "in_HSE06": {"coupling_eV_per_u½Å": 0.0051, "coupling_taken_at": "C_O–In_Hf(-3)", "Sommerfeld_factor_at_300_K": 0.00016}}, "hole_capture": {"reaction": "C_O–In_Hf(-3) + h⁺ → C_O–In_Hf(-2)", "centre": "attractive", "energy_released_eV": {"HSE06": 3.28, "DD-r²SCAN": 3.82, "HISS": 4.0, "r²SCAN": 2.54}, "barrier_rests_on_an_extended_curve_in": "HSE06, DD-r²SCAN, HISS and r²SCAN", "Marcus's_barrier_eV": {"HSE06": 1.34, "DD-r²SCAN": 1.95, "HISS": 2.06, "r²SCAN": 0.72}, "emitted_light_eV": {"HSE06": 2.3, "DD-r²SCAN": 2.81, "HISS": 2.95, "r²SCAN": 1.64}, "its_width_at_0_K_eV": {"HSE06": 0.47, "DD-r²SCAN": 0.48, "HISS": 0.49, "r²SCAN": 0.45}, "absorbed_light_that_frees_the_carrier_eV": {"HSE06": 4.27, "DD-r²SCAN": 4.84, "HISS": 5.05, "r²SCAN": 3.47}, "doubts_on_the_cross_section": "In HSE06 the capture releases over three times its relaxation energy, where one vibration gives far too little, and other routes usually take over. The coupling along the line is very weak, as it is where symmetry forbids it, so other vibrations, or a band just past the edge, may carry the capture. An attractive centre often captures much faster through its hydrogen-like states.", "direct_multiphonon_cross_section_at_300_K_cm²": {"HSE06": "under 1e-24", "DD-r²SCAN": "under 1e-24", "HISS": "under 1e-24", "r²SCAN": 2e-22}, "in_HSE06": {"coupling_eV_per_u½Å": 0.0021, "coupling_taken_at": "C_O–In_Hf(-2)", "Sommerfeld_factor_at_300_K": 45.0}}, "agreement_between_methods": {"the_level_lies": {"in the gap's upper half": "HSE06, DD-r²SCAN, HISS and r²SCAN"}, "the_lower_barrier_on_the_curves_is": {"the electron's": "HSE06, DD-r²SCAN, HISS and r²SCAN"}, "the_electron's_capture_is": {"inverted": "HSE06, DD-r²SCAN, HISS and r²SCAN"}, "the_hole's_capture_is": {"inverted": "HSE06, DD-r²SCAN, HISS and r²SCAN"}, "range_of_λ_among_the_hybrids_as_percent_of_its_mean": 7}, "atoms_in_HSE06": {"orbital_that_takes_the_carrier": "By Löwdin's projections at x = 0.5 and one k-point, which can make like atoms differ, it has 54% on C1 (mostly p), 9% on Hf3 (mostly d), 8% on Hf2 (mostly d) and 7% on Hf1 (mostly d), and 1% on the half of the atoms that is furthest from the defect.", "bonds_and_near_distances_that_change_most_Å_from_-2_to_-3": ["Hf3–C1 2.248 → 2.148", "Hf2–C1 2.206 → 2.110", "Hf2–O11 2.124 → 2.211", "Hf1–O9 2.149 → 2.232", "Hf2–O10 2.228 → 2.311", "O4–In1 2.254 → 2.333"], "columns": "atom | place at x = 0, in Å from the defect's middle | move to x = 1, in Å | moments at x = 0 and 1, in μB | Bader charges likewise", "nearest_atoms": ["C1 | -0.33 -0.70 -0.72 | -0.02 0.00 -0.03 | 0.54 0.00 | -1.52 -1.87", "In1 | 0.33 0.70 0.72 | 0.04 -0.07 -0.04 | 0.05 0.00 | 1.85 1.82", "O1 | 1.46 2.32 -0.04 | 0.00 0.00 0.00 | 0.00 0.00 | -1.34 -1.35", "O2 | 2.14 -0.39 1.03 | 0.07 0.01 0.00 | 0.02 0.00 | -1.34 -1.35", "O3 | 1.08 1.40 2.66 | 0.01 -0.01 -0.02 | 0.00 0.00 | -1.35 -1.35", "Hf1 | -1.88 -1.84 0.33 | 0.01 0.06 -0.09 | 0.06 0.00 | 2.66 2.61", "Hf2 | 0.68 -2.25 -1.92 | -0.01 0.08 0.06 | 0.07 0.00 | 2.68 2.62", "Hf3 | -1.43 0.35 -2.38 | -0.01 -0.04 0.06 | 0.09 0.00 | 2.68 2.62", "O4 | -1.31 1.88 1.71 | 0.00 -0.01 0.00 | 0.00 0.00 | -1.40 -1.40", "O5 | -0.88 -0.91 2.05 | 0.00 0.01 -0.01 | 0.00 0.00 | -1.38 -1.39", "O6 | -2.64 -1.15 -1.60 | -0.12 0.00 -0.04 | 0.07 0.00 | -1.35 -1.36", "O7 | -0.96 2.00 -1.11 | -0.01 0.02 0.00 | 0.00 0.00 | -1.39 -1.39", "O8 | 0.11 -0.82 -3.43 | 0.01 0.01 -0.01 | 0.00 0.00 | -1.41 -1.41", "O9 | -1.24 -3.38 1.69 | 0.01 0.01 -0.01 | 0.00 0.00 | -1.41 -1.41", "O10 | -0.40 -3.32 -3.55 | -0.01 0.01 0.01 | 0.00 0.00 | -1.41 -1.42", "O11 | 1.92 -3.82 -2.65 | 0.00 0.00 0.00 | 0.00 0.00 | -1.37 -1.37"]}, "curves_in_HSE06": {"columns": "x | Q in u½Å | the cell's energy in eV above its own minimum, of C_O–In_Hf(-2) | of C_O–In_Hf(-3). Brackets mark a point that the curve leaves out, as one charge's electrons are changing their state there or before it, and a dash one that wasn't obtained.", "points": ["-1.95 | -5.66 | 2.600 | 5.638", "-1.43 | -4.15 | 1.400 | 3.932", "-0.93 | -2.71 | 0.599 | 2.544", "-0.45 | -1.31 | 0.139 | 1.457", "0.00 | 0.00 | 0.000 | 0.706", "0.25 | 0.73 | 0.043 | 0.401", "0.50 | 1.45 | 0.173 | 0.180", "0.75 | 2.18 | 0.390 | 0.045", "1.00 | 2.91 | 0.690 | 0.000", "1.44 | 4.19 | (1.324) | 0.145", "1.89 | 5.51 | – | 0.607", "2.35 | 6.82 | – | 1.408", "2.81 | 8.18 | – | 2.609"]}, "host_crystal": {"primitive_cell_Å": ["5.1136 0.0000 -0.0068", "0.0000 5.1816 0.0000", "-0.8647 0.0000 5.2237"], "supercell_matrix": [[-1, 2, -1], [1, 2, 1], [2, -1, -1]], "nearest_image_Å": 12.4, "means_over_directions_in_r²SCAN": {"optical_permittivity": 4.55, "static_permittivity": 17.6, "mean_longitudinal_optical_phonon_meV": 83}, "masses_of_one_band_and_valley_in_HSE06": {"electron": {"density_of_states": 1.6, "harmonic_mean": 1.3}, "hole": {"density_of_states": 3.1, "harmonic_mean": 2.7}}}, "notes_on_the_results": {"notes_with_values_in_HSE06_unless_they_name_another_method": ["C_O–In_Hf(-2) is never the lowest charge (a negative U), by at least 0.02 eV: 0 and -3 are equal at 3.29 eV from the valence band's edge, though their lowest states and its own aren't all on one kind of site.", "In the search for starts this pair at -3 lay above its separated parts at every Fermi level, so there it isn't bound, and would last only while they can't move."]}, "run_times": ["HSE06 relaxation and search for lower electronic states in our DFT code, 3 runs (144 atoms): 29 to 56 s each on one H100.", "HSE06 in our DFT code: both charges' relaxations, the points of both curves, and the searches for lower electronic states (144 atoms): 302 s on one H100.", "HSE06 relaxation of the perfect supercell, and band edges in the primitive cell, in our DFT code (144 atoms): 19 s on one H200.", "HSE06 electron–phonon couplings with the band edges in our DFT code (144 atoms): 176 s on one H100.", "DD-r²SCAN in our DFT code: both charges' relaxations, the points of both curves, and the searches for lower electronic states (144 atoms): 359 s on one H100.", "DD-r²SCAN relaxation of the perfect supercell, and band edges in the primitive cell, in our DFT code (144 atoms): 17 s on one H200.", "HISS in our DFT code: both charges' relaxations, the points of both curves, and the searches for lower electronic states (144 atoms): 376 s on one H100.", "HISS relaxation of the perfect supercell, and band edges in the primitive cell, in our DFT code (144 atoms): 49 s on one H200.", "r²SCAN in our DFT code: both charges' relaxations, the points of both curves, and the searches for lower electronic states (144 atoms): 1,582 s on 32 vCPUs (AMD EPYC 9755).", "r²SCAN relaxation of the perfect supercell, and band edges in the primitive cell, in our DFT code (144 atoms): 20 s on 32 vCPUs (AMD EPYC)."]}